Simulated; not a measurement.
{"formula": "YAu2", "space_group": "Cmcm", "property": "Mössbauer parameters", "of": {"nucleus": "197Au"}, "method": {"name": "r²SCAN", "program": "dft", "known_error": "Those of linear gold(I) were 11 to 38% too small, and those of square-planar gold(III) up to 1.9 mm/s off, most of all where the measured one is near zero."}, "notes": ["Spin–orbit coupling is left out, which can move the gradients at and beside Au. In our tests it moved some heavy elements' by next to nothing, and Bi's in Bi₂Se₃ by over half.", "The line was fitted to shifts from −1.47 to +2.45 mm/s, so one outside that range may be further off."], "caution": "The crystal's structure or ground state is in some doubt; see the notes after the results.", "structure": {"cell": {"a": 4.557, "b": 9.529, "c": 5.874}, "sites": [["Y", "4c", 0, 0.3091, 0.25], ["Au", "4a", 0, 0, 0], ["Au", "4c", 0, 0.6206, 0.25]], "relaxed_in": "r²SCAN", "starting_structure": "a calculated one from the Alexandria database"}, "values": {"sites": {"Au1": {"isomer_shift_mm_per_s": null, "quadrupole_splitting_mm_per_s": 2.32, "Vzz_1e21_V_per_m2": 21.8, "asymmetry": 0.09, "Vzz_axis": "at 72° to its shortest bond (to Au)"}, "Au2": {"isomer_shift_mm_per_s": null, "quadrupole_splitting_mm_per_s": -1.44, "Vzz_1e21_V_per_m2": -12.3, "asymmetry": 0.8, "Vzz_axis": "along a"}}}, "ground_state": {"method": "r²SCAN", "program": "dft", "energy_above_hull_meV_per_atom": 77, "magnetic_order": "none"}, "notes_on_the_results": {"notes": ["The parameters are for atoms at rest. Velocities are for the γ ray of 77.3 keV. The splitting has the sign of eQVzz, for the ground level's tabulated quadrupole moment Q of +547 mb (Stone, IAEA, INDC(NDS)-0833, 2021). A site's number counts its element's sites in the structure's order.", "At Au1 the isomer shift comes out as +3.01 mm/s.", "At Au2 the isomer shift comes out as +6.41 mm/s.", "By Löwdin's projections in the DFT code, Au1's d orbitals hold 9.70 electrons, and dxy + dx²−y² − (dxz + dyz)/2 − dz² is 0.00, with z along the axis of Vzz; Au2's d orbitals hold 9.60 electrons, and dxy + dx²−y² − (dxz + dyz)/2 − dz² is 0.00, with z along the axis of Vzz. These counts move charge from anions to cations, so they compare only between sites with like neighbours, and to about 0.03 electron. A positive imbalance makes Vzz more positive, but uneven p orbitals, which aren't counted, often outweigh it.", "The isomer shift is against a source in Pt, from the density at the nucleus by a straight line that is fitted to the measured shifts of 12 sites. It misses those by nearly a fifth of their range, so the shift isn't given as a value.", "The remaining notes are on the crystal's structure and ground state.", "The crystal lies 77 meV per atom above another structure of this formula, one from the Materials Project in space group I4/mmm."]}, "run_times": {"this_property": ["r²SCAN single point with electric field gradients (6 atoms, 3,024 k-points): 58 s on 4 vCPUs (Intel Xeon).", "r²SCAN single point with electric field gradients on a coarser k-mesh as a check (6 atoms, 1,728 k-points): 40 s on 4 vCPUs (Intel Xeon).", "r²SCAN single point (6 atoms, 756 k-points): 41 s on 4 vCPUs (Intel Xeon).", "Together these used 9.3 vCPU-minutes."]}}